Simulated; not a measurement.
{"formula": "Mg2SnS4", "space_group": "Pnma", "property": "orbital make-up of the electronic states", "method": {"name": "r²SCAN, with Löwdin's projections of the states", "program": "our DFT code", "known_error": "In our tests on 61 crystals, our DFT code and VASP agreed within 0.05 eV on a centre and 1 point on a share nine times in ten, but another choice of orbitals often changes a share by 10 to 60% of itself, and typically moves a centre by 0.1 eV, or by 0.3 for an early metal's d and 0.7 for a metal's p."}, "notes": ["Our DFT code projects the states on free atoms' orbitals, made orthogonal by Löwdin's method, and our own script averages over energy, so counts and shares are approximate.", "A shell's centre is the mean energy of the middle 80% of its filled states, over all its element's atoms, and its marks are the means around their 10% and 90% points. Its count includes its share of the bonds, so a formally empty shell has one too.", "Energies are from the valence-band top, and states are counted down to −17 eV. A shell may have gaps between its marks, so its centre is a mean and needn't be a level. Weight in a distant band can pull a mark far out, and the centre too.", "The shares of the highest filled and the lowest empty state are means over any states that are degenerate with them. Those within 0.3 eV can differ, since a flatter band nearby can outweigh that state.", "The rest of the states lies in shells that aren't named, such as most elements' outer s, or in no orbital, as between the atoms. Most metals' empty p shells aren't projected on, so their neighbours' counts and shares take in part of that weight.", "These states are calculated without spin–orbit coupling, which would split Sn 5p.", "The remaining notes are on the crystal's structure and ground state.", "The gap in r²SCAN is typically 20 to 30% too narrow, by our tests."], "structure": {"cell": {"a": 13.011, "b": 7.541, "c": 6.242}, "sites": [["Mg", "4a", 0, 0, 0], ["Mg", "4c", 0.2306, 0.25, 0.4987], ["Sn", "4c", 0.41, 0.25, 0.9247], ["S", "4c", 0.0752, 0.25, 0.7511], ["S", "4c", 0.4078, 0.25, 0.3036], ["S", "8d", 0.1683, 0.5041, 0.2428]], "relaxed_in": "r²SCAN", "starting_structure": "a calculated one from the Materials Project"}, "values": {"filled_shells": {"Sn 5s": {"electrons_per_atom": 1.2, "centre_eV": -8.11, "lower_mark_eV": -13.0, "upper_mark_eV": -5.5}, "Sn 5p": {"electrons_per_atom": 2.0, "centre_eV": null, "lower_mark_eV": null, "upper_mark_eV": -1.9}, "S 3p": {"electrons_per_atom": 5.0, "centre_eV": -1.83, "lower_mark_eV": -4.2, "upper_mark_eV": -0.4}}, "shares_within_0.3_eV_of_the_valence_band_top_percent": {"S 3p": 97, "the rest": 2}, "shares_within_0.3_eV_of_the_conduction_band_bottom_percent": {"S 3p": 48, "Sn 5s": 35, "Sn 5p": 3, "the rest": 15}, "shares_of_the_highest_filled_state_percent": {"S 3p": 97, "the rest": 3}, "shares_of_the_lowest_empty_state_percent": {"S 3p": 46, "Sn 5s": 36, "Sn 5p": 3, "the rest": 15}}, "ground_state": {"method": "r²SCAN", "program": "our DFT code", "energy_above_hull_meV_per_atom": 10, "magnetic_order": "none"}, "notes_on_the_results": {"notes": ["Part of Sn 5p lies far down, among the s bands, which pull its lower mark down to −12.0 eV, and can pull its centre too, which comes out at −5.62 eV, so neither is given as a value."]}, "run_times": {"this_property": ["Our DFT code, r²SCAN single point with density of states (28 atoms, 48 k-points, 360-point k-mesh for the density of states): 40 s on 16 vCPUs (AMD EPYC)."]}}